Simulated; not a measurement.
{"formula": "RhGeSe4", "space_group": "C2/m", "property": "Bader charges", "method": {"name": "r²SCAN+rVV10, with Bader's analysis of the density", "program": "our DFT code", "known_error": "In our tests on over 100 crystals, our DFT code's and VASP's mean charges of an element differed by 0.01 e in the median, and by about 0.3 e at most, in perchlorates, where our DFT code's match a calculation with all the electrons."}, "notes": ["Sites are numbered by element in the order of the structure's list, and are given only where an element's atoms differ by 0.05 e or more.", "A Bader charge is not an oxidation state: in a salt it's usually smaller, and in an alloy it also counts how the atoms share the space.", "Our own script averages the atoms' charges, and gives any maximum of the density on a bond between two like atoms of a non-metal or metalloid to those atoms.", "Electrons between the atoms, as in an electride, count as an atom's unless the density has a maximum there."], "structure": {"cell": {"a": 12.133, "b": 3.695, "c": 6.366, "beta": 120.25}, "sites": [["Rh", "2a", 0, 0, 0], ["Ge", "2d", 0, 0.5, 0.5], ["Se", "4i", 0.1321, 0, 0.447], ["Se", "4i", 0.3749, 0, 0.041]], "relaxed_in": "r²SCAN+rVV10", "starting_structure": "a calculated one from the Alexandria database"}, "values": {"mean_charges_e": {"Rh": 0.33, "Ge": 0.94, "Se": -0.32}, "charges_of_unlike_sites_e": {"Se1": -0.36, "Se2": -0.28}, "mean_basin_volumes_Å3": {"Rh": 15.3, "Ge": 13.6, "Se": 23.6}}, "ground_state": {"method": "r²SCAN+rVV10", "program": "our DFT code", "energy_above_hull_meV_per_atom": 42, "magnetic_order": "none"}, "run_times": {"this_property": ["Our DFT code, r²SCAN+rVV10 single point with Bader charges (6 atoms, 784 k-points): 15 s on 16 vCPUs (AMD EPYC)."]}}